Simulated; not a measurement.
{"formula": "Rb3Cu2Cl7", "space_group": "Ccce", "property": "surface energy and band edges", "of": {"face": "(1 1 0)", "termination": "Cl (out of RbCl2), with RbCl (out of RbCl2) at 0.91 Å and Cl at 1.26 Å beneath it as cut"}, "method": {"name": "r²SCAN+rVV10 on a slab, with HSE06 for the band edges that are marked so", "program": "dft", "known_error": "Magnets with a gap are untested, and on ten faces of other crystals ionisation energies were on average 0.8 eV too low in r²SCAN and 0.4 eV off in HSE06, and up to 1.7 and 1.1 too low."}, "notes": ["The slab was started in the crystal's magnetic order, and no other was tried at the face.", "The moments are sizes, for each element's outermost atoms, however deep those lie. Each is within a sphere whose radius is about 0.4 of its atom's shortest bond, so a change in that bond at the face changes the value by that alone.", "The cut isn't flat, but goes round some atoms.", "The cut breaks 17.5 Rb–Cl (3.25 to 3.53 Å) and 4.4 Cu–Cl (2.74 Å) bonds per nm², for the two new faces together.", "The slab's atoms weren't shaken in DFT, so any distortion that orders the orbitals at the face may have been missed. In our tests with a U on six faces whose ions have a choice of orbitals, shaking lowered two surface energies, by 12 and 23%.", "The slab is bare and stoichiometric. A learned potential (PET-OMat) chose its cut and starting positions, from which r²SCAN+rVV10 relaxed it, with its middle held. A reconstruction may have been missed.", "The remaining notes are on the crystal's structure and ground state.", "Without a U, the gap in r²SCAN+rVV10 of a compound with moments on an open d shell can be several times too narrow.", "r²SCAN+rVV10 can choose the wrong magnetic order, or give one to a crystal that really has none."], "structure": {"origin_choice": 2, "cell": {"a": 7.052, "b": 24.9, "c": 7.052}, "sites": [["Rb", "4a", 0, 0.25, 0.25], ["Rb", "8f", 0, 0.0703, 0.25], ["Cu", "8f", 0, 0.6543, 0.25], ["Cl", "4b", 0, 0.25, 0.75], ["Cl", "8f", 0, 0.5603, 0.25], ["Cl", "16i", 0.2255, 0.1572, 0.5245]], "relaxed_in": "r²SCAN+rVV10", "starting_structure": "a measured one from the Crystallography Open Database", "slab": {"atoms": 72, "thickness_A": 20.4, "surface_cell": {"a": 7.05, "b": 12.94, "gamma": 90.0}}}, "values": {"surface_energy_J_per_m2": 0.3, "ionisation_energy_eV": 6.35, "electron_affinity_eV": 5.72, "ionisation_energy_hse06_eV": 7.52, "electron_affinity_hse06_eV": 5.11, "gap_at_face_eV": 0.63, "tensile_surface_stress_averaged_over_directions_N_per_m": 0.2, "outer_atoms_move_out_from_slab_middle_A": {"Cl": -0.01}, "moment_within_spheres_of_topmost_atoms_μB": {"Cu": 0.51}, "their_moment_within_spheres_in_the_crystal_μB": {"Cu": 0.5}}, "ground_state": {"method": "r²SCAN+rVV10", "program": "dft", "energy_above_hull_meV_per_atom": 0, "magnetic_order": "antiferromagnetic"}, "run_times": {"this_property": ["The learned potential PET-OMat, first guess at the structure, which DFT may not use (24 atoms): 14 s on 4 vCPUs (AMD EPYC).", "The learned potential PET-OMat, screening and relaxations of candidate slabs, 4 runs: from 75 s (at most 96 atoms, 1 face) to 6.4 min (at most 96 atoms, 12 faces) on 16 vCPUs (AMD EPYC), summing to 16 min.", "r²SCAN+rVV10 relaxation in a fixed cell, 6 runs (spin-polarised, cell with vacuum): from 39 s (24 atoms, 16 k-points, 3 steps) to 2.7 min (72 atoms, 8 k-points, 4 steps) on 16 vCPUs, summing to 9.8 min.", "r²SCAN+rVV10 single point, 12 runs (spin-polarised): from 14 s (24 atoms, 9 k-points, cell with vacuum) to 2.4 min (72 atoms, 12 k-points, cell with vacuum) on 16 vCPUs (AMD EPYC), summing to 13 min.", "r²SCAN+rVV10 single point with band energies, 5 runs (spin-polarised): from 12 s (24 atoms, 15 k-points, bands at 1 k-point) to 6.0 min (72 atoms, 12 k-points, bands at 17 k-points, cell with vacuum) on 16 vCPUs, summing to 13 min.", "HSE06 single point with band energies (24 atoms, 15 k-points, bands at 3 k-points, spin-polarised): 69 s on 16 vCPUs (AMD EPYC).", "HSE06 single point, 3 runs (spin-polarised, cell with vacuum): from 2.4 min (24 atoms, 9 k-points) to 7.1 min (48 atoms, 6 k-points) on 16 vCPUs, summing to 16 min.", "Together these used 18 vCPU-hours.", "These runs were for 3 cuts of its faces together."]}}